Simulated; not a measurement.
{"formula": "La6FeNi2", "space_group": "P2_1/c", "property": "magnetic ground state among collinear orders", "method": {"name": "r²SCAN", "program": "dft", "known_error": "On metals of V to Ni other than oxides and halides in our tests, it told rightly whether a magnet has a net moment or is an antiferromagnet in 82 of 96, made strong magnets' net moments 14% too large on average, and gave moments to 13 of 22 that have no magnetic order. Its competing phases and elements may have used any of our builds. Put on one zero, their energies agreed within 0.13 meV per atom in nine of ten, but about one magnetic run in fifty ended in another state."}, "notes": ["The moments are spins alone, and a site's is that within a sphere whose radius is about 0.4 of its atom's shortest bond.", "A label such as La1 counts that element's sites, in the structure's order.", "r²SCAN puts the magnetic metals Cr, Fe and Co too low in energy beside many of their compounds, so one that has been made can seem unstable, most of all where that element is among its competing phases.", "Plain r²SCAN's moments in the antiferromagnetic metals that we tested were about right where the measured ones are large, but 1 to 2 μB too high where those are about 2 μB or less. Plain r²SCAN also gives moments, small or large, to many metals that have no magnetic order."], "caution": "Some of these results are doubtful; see the notes after them.", "structure": {"cell": {"a": 6.752, "b": 7.306, "c": 12.231, "beta": 120.82}, "sites": [["La", "4e", 0.0919, 0.06, 0.2482], ["La", "4e", 0.2562, 0.6849, 0.0812], ["La", "4e", 0.3795, 0.1725, 0.0681], ["Fe", "2a", 0, 0, 0], ["Ni", "4e", 0.319, 0.1079, 0.7705]], "relaxed_in": "r²SCAN", "starting_structure": "a calculated one from the Alexandria database"}, "values": {"magnetic_order": "antiferromagnetic", "kind_of_order_is_decided_in_this_method": false, "net_moment_μB_per_formula_unit": 0.0, "site_moments_μB": {"La1": [0.03, -0.03], "La2": [0.04, -0.04], "Fe": [0.46, -0.46]}, "list_of_orders": [{"order": "the ground state's order (spins opposed in all of the Fe–Fe pairs at 7.11 Å)", "energy_meV_per_magnetic_atom": -1.8}, {"order": "parallel spins", "energy_meV_per_magnetic_atom": 0}, {"order": "spins opposed in half of the Fe–Fe pairs at 7.11 Å", "energy_meV_per_magnetic_atom": 0.7}, {"order": "no moments", "energy_meV_per_magnetic_atom": 4.7}]}, "ground_state": {"method": "r²SCAN", "program": "dft", "energy_above_hull_meV_per_atom": 138}, "notes_on_the_results": {"notes": ["By their coarse meshes of k-points, the list's energies can be several meV off.", "The magnetic order is undecided, since the lowest states are too close to rank with confidence. One of them has a net moment of 0.3 μB per formula unit, and the values are for another. Spins are parallel out to 6.75 Å, and opposed in all of the Fe–Fe pairs at 7.12 Å and in none at 7.31 Å. The spins form alternating (001) layers, 5.3 Å apart. With its spins parallel, the net moment is 0.34 μB per formula unit, which counts the spin outside the spheres too. DFT often gives a metal weak moments that the real one lacks, so this one's may not be real.", "This is the lowest state found from 14 collinear starts. The list's distances and energies, per Fe, are from rougher runs with fewer k-points, on the structure relaxed from parallel spins. With the two compared states relaxed and with the full k-points, this state lies 0.3 meV per Fe below parallel spins."]}}